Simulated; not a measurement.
{"formula": "CrTh2N3", "space_group": "Immm", "property": "orbital make-up of the electronic states", "method": {"name": "r²SCAN, with Löwdin's projections of the states", "program": "our DFT code", "known_error": "In our tests on 61 crystals, our DFT code and VASP agreed within 0.05 eV on a centre and 1 point on a share nine times in ten, but another choice of orbitals often changes a share by 10 to 60% of itself, and typically moves a centre by 0.1 eV, or by 0.3 for an early metal's d and 0.7 for a metal's p."}, "notes": ["Our DFT code projects the states on free atoms' orbitals, made orthogonal by Löwdin's method, and our own script averages over energy, so counts and shares are approximate.", "A shell's centre is the mean energy of the middle 80% of its filled states, over all its element's atoms, and its marks are the means around their 10% and 90% points. Its count includes its share of the bonds, so a formally empty shell has one too.", "What a shell has below the lowest energy that is counted, as in the 2s bands of N, O and F, is left out, so its count can be short.", "Energies are from the Fermi level, and states are counted down to −12 eV. A shell may have gaps between its marks, so its centre is a mean and needn't be a level. Weight in a distant band can pull a mark far out, and the centre too.", "Densities of states are of both spins, and are converged to about 5%, except beside narrow peaks and in dips. Those at the Fermi level are averaged over about 0.1 eV, so beside a steep edge they take in its tail.", "The rest of the states lies in shells that aren't named, such as most elements' outer s, or in no orbital, as between the atoms. Most metals' empty p shells aren't projected on, so their neighbours' counts and shares take in part of that weight.", "The d shell of Th is wide enough to take in part of the neighbours' states, so its weight in the filled states and at the Fermi level can be too high.", "The f shell of Th is empty in the free atom, so its count is mixed in from other states, and its weight in the filled states and at the Fermi level depends much on the projection.", "These states are calculated without spin–orbit coupling, which would split Th 5f and Th 6d.", "The remaining notes are on the crystal's structure and ground state.", "r²SCAN can give a metal moments that are too large, or that the real one lacks, and can choose the wrong order."], "values": {"filled_shells": {"Cr 3d": {"electrons_per_atom": 4.5, "centre_eV": -2.49, "lower_mark_eV": -5.1, "upper_mark_eV": -1.0}, "Th 6d": {"electrons_per_atom": 1.8, "centre_eV": -3.69, "lower_mark_eV": -5.5, "upper_mark_eV": -1.1}, "Th 5f": {"electrons_per_atom": 0.6, "centre_eV": -2.85, "lower_mark_eV": -4.9, "upper_mark_eV": -0.8}, "N 2p": {"electrons_per_atom": 4.0, "centre_eV": -3.86, "lower_mark_eV": -5.5, "upper_mark_eV": -2.2}}, "states_at_the_fermi_level_per_eV_per_atom": 0.12, "mean_states_per_eV_per_atom_in_ranges_from_the_fermi_level": {"−1.5 to 0 eV": 0.33, "−0.3 to 0 eV": 0.12, "0 to 0.3 eV": 0.12, "0 to 1.5 eV": 0.33}, "shares_at_the_fermi_level_percent": {"Th 6d": 37, "Th 5f": 26, "Cr 3d": 21, "N 2p": 10, "the rest": 7}, "states_at_the_fermi_level_per_eV_per_atom_of_its_element": {"Cr 3d": 0.15, "Th 6d": 0.13, "Th 5f": 0.094, "N 2p": 0.024}}, "structure": {"cell": {"a": 3.53, "b": 3.886, "c": 12.808}, "sites": [["Cr", "2a", 0, 0, 0], ["Th", "4i", 0, 0, 0.3563], ["N", "2d", 0.5, 0, 0.5], ["N", "4i", 0, 0, 0.1666]], "relaxed_in": "r²SCAN", "starting_structure": "a calculated one from the Materials Project"}, "ground_state": {"method": "r²SCAN", "program": "our DFT code", "energy_above_hull_meV_per_atom": 0, "magnetic_order": "antiferromagnetic"}, "notes_on_the_results": {"notes": ["Within 1.5 eV of the Fermi level the density of states, per eV and atom and averaged over about 0.1 eV, is highest (0.73) at the lower end of that range. Within 1.5 eV of the Fermi level it is lowest (0.12) at −0.30 eV."]}, "run_times": {"this_property": ["Our DFT code, r²SCAN single point with density of states (12 atoms, 448 k-points, 2,548-point k-mesh for the density of states, spin-polarised): 52 s on 16 vCPUs (AMD EPYC)."]}}